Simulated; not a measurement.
{"material": "amorphous SiO₂/largely crystalline HfO₂ with an oxide layer of 75% Te and 25% Ga", "family": "dipole layers between amorphous silica and largely crystalline hafnia", "design": {"dopant": "Ga", "codopant": "Te", "share": 75}, "added_cations_1e14_per_cm2": {"Ga": 1.81, "Te": 5.44}, "method": "Learned potentials made this structure. NEP89 quenched the two films, and PET-MAD relaxed them, and then, with every mass set to 25 u, melted the middle of the stack at 5000 K, held it at 3200 K for 4.5 ps, cooled it to 1400 K in 9 ps and then to 100 K, and relaxed it. r²SCAN at 500 eV (PAW, Γ point, dipole correction) then relaxed it for up to 12 steps, towards 0.12 eV/Å. Atoms tagged 0 stayed where the potentials put them, and those tagged 2 moved as one body. The undoped stacks' and crystalline oxides' values were calculated beforehand in the DFT code, with the same PAW files. A threshold shift is the vacuum step of a blank, which is the same stack with a layer of HfO₂, less this stack's.", "check_against_measurements": "This method missed its check: for six elements, differences between mean shifts were 0.32 V off, where 0.25 was allowed and predicting no change gives 0.44. That supports a large change's direction, and not its size. The other quantities are unchecked. No measured shift was compared for Ga. No measured shift was compared for Te.", "limits": "There is no silicon channel, gate metal or fixed charge, and the layer was put at the interface by hand. The potentials have no explicit long-range electrostatics. PET-MAD's energies favour large dipoles more than r²SCAN's do, so it probably exaggerates differences between layers. The slab's free faces can set its gap. The melt's height is fixed by an assumed volume for each oxide, which the added thickness mostly repeats.", "note": "This is one small glass. Its step scatters from glass to glass by 0.6 to 1.2 V, depending on the layer, so only the mean of many is a prediction. A state's shares are as the DFT code divides it among the atoms, and another division would give other shares.", "zero_of_the_shifts": "The blank only adds HfO₂ to HfO₂, which should shift nothing, yet its vacuum step lies 0.26 ± 0.05 V from that of the stack with no layer, for an unknown cause. So the zero of these shifts is unsure by about that much, and those from the blank were mostly more negative than the measured ones.", "threshold_shift_of_all_cells_V": {"mean": -0.64, "standard_error": 0.068, "cells": 127, "mean_from_the_stack_with_no_layer": -0.374}, "r2SCAN": {"vacuum_step_hafnia_less_silica_eV": -1.558, "slab_gap_eV": 1.547, "highest_filled_state_shares": {"O": 0.83, "Si": 0.0, "Hf": 0.05, "Te": 0.13, "Ga": 0.0}, "lowest_empty_state_shares": {"O": 0.47, "Si": 0.01, "Hf": 0.02, "Te": 0.5, "Ga": 0.0}, "threshold_shift_V": 0.22, "largest_force_left_eV_per_angstrom": 1.122, "dopants": {"Ga": {"effective_coordination_number": 3.93, "oxygen_bond_angstrom": 1.824, "share_of_its_oxygens_on_Si": 0.62, "share_of_its_oxygens_on_Hf": 0.25}, "Te": {"effective_coordination_number": 3.37, "oxygen_bond_angstrom": 1.964, "share_of_its_oxygens_on_Si": 0.25, "share_of_its_oxygens_on_Hf": 0.6}}, "Si_O_Si_bridges": 43, "oxygens_on_one_Si": 10, "O_O_bonds": 0}, "structure_from_the_learned_potentials": {"cell_angstrom": [10.5, 10.5, 30.0], "elements": "O Si O O O O Si O O O Si O O O Si O O Si O Si O Si O O O Si O Si Si O Si Si O O O O Si O O O O O Si O O O O O Si Si Si Si O O O O O O O O Si O O Si Si Si O O Si O Si O Hf O O O Hf Hf Hf O O O Hf Hf O O O Hf Hf O O Hf O O O O Hf O O Hf Hf Hf O O O O O O Hf O Hf O O O O O Hf O Hf Hf O Hf O Hf O O O O O O Hf O Hf O O O O O Hf Hf O O O O O O O O Te Te O O O O O O O Te Ga O Te O O Ga O Te Te", "tags": "10101111011001011011101010001011110111000010000100101010010000010110110022222221112212211212111112211222112221112121212121212121221122121211121111111111111111111111111", "positions_angstrom": [[6.799, 4.078, 16.747], [9.276, 6.598, 8.892], [1.668, 10.038, 10.65], [2.996, 5.014, 5.175], [8.911, 2.946, 10.204], [8.719, 8.808, 11.762], [0.938, 5.861, 11.997], [9.897, 0.422, 12.76], [1.563, 6.036, 6.906], [8.731, 6.47, 10.397], [0.668, 1.426, 12.669], [9.256, 2.443, 7.46], [2.486, 1.594, 8.9], [7.405, 10.238, 13.559], [8.118, 1.306, 7.349], [7.9, 0.684, 11.173], [4.712, 5.736, 12.583], [5.619, 5.34, 8.446], [4.047, 0.872, 10.972], [2.901, 0.385, 9.933], [6.586, 7.214, 11.561], [3.418, 9.474, 7.429], [4.01, 3.301, 11.811], [8.483, 7.932, 8.374], [5.546, 1.539, 13.038], [4.455, 5.193, 5.878], [5.246, 6.572, 5.516], [1.819, 4.564, 6.243], [6.346, 0.788, 14.222], [4.248, 5.209, 7.536], [4.968, 2.034, 11.622], [0.007, 3.388, 10.312], [8.639, 4.157, 14.444], [0.072, 4.844, 11.026], [0.328, 7.123, 8.839], [5.209, 0.059, 15.163], [8.483, 10.286, 12.35], [2.433, 5.355, 11.632], [0.644, 3.569, 8.747], [4.739, 2.2, 7.592], [10.146, 8.079, 6.464], [4.772, 8.794, 6.853], [8.209, 7.303, 11.688], [6.522, 4.073, 7.927], [7.016, 1.912, 6.315], [3.622, 9.763, 9.032], [6.17, 6.789, 7.974], [6.201, 2.527, 10.689], [5.922, 2.996, 6.836], [5.887, 7.631, 6.601], [7.626, 1.928, 10.213], [8.675, 8.676, 6.948], [4.886, 9.318, 21.203], [8.685, 10.321, 6.997], [0.74, 2.245, 11.226], [0.257, 4.085, 6.14], [2.465, 3.141, 6.764], [8.641, 6.536, 13.066], [2.119, 8.528, 7.282], [7.323, 1.287, 8.763], [10.026, 3.853, 7.593], [3.101, 0.407, 6.696], [5.366, 3.873, 5.576], [5.953, 5.721, 11.557], [0.922, 7.451, 7.345], [7.818, 5.249, 13.627], [7.032, 4.707, 12.28], [9.201, 5.213, 7.993], [3.524, 4.636, 12.562], [5.505, 5.311, 10.05], [3.167, 1.871, 7.444], [7.318, 8.254, 6.111], [9.78, 2.391, 23.295], [8.425, 9.395, 24.756], [3.175, 5.891, 24.766], [8.425, 5.89, 24.757], [9.793, 5.89, 23.288], [7.124, 4.138, 24.395], [9.793, 9.392, 23.287], [2.23, 5.622, 20.565], [5.04, 7.567, 19.15], [0.072, 1.276, 19.023], [1.878, 7.64, 24.395], [7.13, 7.641, 24.387], [2.536, 7.722, 19.332], [8.367, 0.655, 22.805], [5.975, 2.393, 24.823], [8.827, 2.483, 19.476], [6.284, 7.554, 20.721], [3.117, 4.133, 22.814], [1.284, 8.487, 16.846], [1.87, 0.643, 24.403], [1.982, 9.383, 21.054], [10.077, 2.406, 21.202], [9.225, 2.557, 17.228], [4.864, 5.927, 21.163], [0.762, 2.43, 17.45], [0.723, 2.391, 24.825], [5.646, 4.138, 23.011], [3.638, 9.384, 19.574], [3.722, 2.29, 19.415], [4.541, 5.891, 23.293], [0.397, 4.138, 23.012], [5.985, 5.896, 24.815], [1.221, 8.792, 14.138], [10.237, 5.729, 21.2], [3.129, 7.643, 22.811], [5.645, 0.645, 23.011], [4.529, 2.392, 23.302], [7.718, 4.226, 19.212], [1.064, 0.707, 20.744], [7.798, 7.542, 19.141], [5.986, 9.389, 24.817], [4.028, 9.624, 17.458], [5.656, 7.642, 22.999], [9.9, 9.868, 21.086], [7.124, 0.644, 24.394], [7.346, 2.495, 20.98], [4.54, 9.393, 23.295], [3.732, 6.002, 19.23], [3.166, 2.394, 24.784], [1.317, 7.477, 20.913], [8.368, 4.132, 22.806], [6.238, 4.202, 20.708], [0.734, 5.894, 24.819], [2.56, 0.569, 19.286], [3.174, 9.394, 24.767], [7.39, 5.89, 20.969], [0.397, 0.645, 23.012], [3.116, 0.655, 22.816], [9.028, 5.846, 19.509], [0.626, 5.535, 13.536], [1.872, 4.138, 24.402], [8.417, 2.393, 24.774], [2.191, 2.386, 21.018], [0.408, 7.642, 23.002], [5.127, 0.575, 19.343], [8.38, 7.643, 22.802], [6.446, 0.7, 20.856], [1.035, 3.981, 20.705], [7.813, 0.741, 19.291], [0.733, 9.388, 24.818], [6.631, 5.884, 14.634], [10.2, 7.726, 19.81], [0.946, 4.126, 16.184], [1.256, 0.807, 16.341], [0.881, 7.502, 11.738], [4.888, 2.383, 21.161], [2.058, 9.028, 12.352], [5.447, 4.805, 15.704], [4.323, 1.963, 17.313], [1.963, 0.46, 12.973], [0.561, 2.461, 13.867], [7.131, 1.757, 15.219], [7.384, 9.32, 20.794], [10.249, 4.074, 19.195], [4.783, 4.187, 19.224], [8.903, 9.242, 19.492], [1.233, 4.033, 14.356], [3.059, 4.294, 14.066], [2.137, 9.72, 15.738], [10.109, 6.22, 17.687], [2.685, 5.872, 17.471], [8.16, 3.101, 15.865], [2.118, 3.314, 18.691], [5.4, 0.421, 17.131], [1.066, 6.255, 16.544]]}, "structure_after_r2SCAN": {"cell_angstrom": [10.5, 10.5, 30.0], "elements": "O Si O O O O Si O O O Si O O O Si O O Si O Si O Si O O O Si O Si Si O Si Si O O O O Si O O O O O Si O O O O O Si Si Si Si O O O O O O O O Si O O Si Si Si O O Si O Si O Hf O O O Hf Hf Hf O O O Hf Hf O O O Hf Hf O O Hf O O O O Hf O O Hf Hf Hf O O O O O O Hf O Hf O O O O O Hf O Hf Hf O Hf O Hf O O O O O O Hf O Hf O O O O O Hf Hf O O O O O O O O Te Te O O O O O O O Te Ga O Te O O Ga O Te Te", "tags": "10101111011001011011101010001011110111000010000100101010010000010110110022222221112212211212111112211222112221112121212121212121221122121211121111111111111111111111111", "positions_angstrom": [[7.028, 3.555, 16.724], [9.276, 6.598, 8.892], [1.687, 10.13, 10.646], [2.996, 5.014, 5.175], [8.929, 2.997, 10.191], [8.86, 8.765, 11.684], [1.004, 5.918, 11.898], [9.952, 0.433, 12.774], [1.563, 6.036, 6.906], [8.732, 6.464, 10.416], [0.687, 1.494, 12.689], [9.256, 2.443, 7.46], [2.486, 1.594, 8.9], [7.429, 10.073, 13.372], [8.118, 1.306, 7.349], [8.024, 0.7, 11.115], [4.651, 5.928, 12.514], [5.619, 5.34, 8.446], [4.088, 0.943, 10.953], [2.948, 0.421, 9.924], [6.553, 7.313, 11.422], [3.418, 9.474, 7.429], [4.146, 3.388, 11.844], [8.483, 7.932, 8.374], [5.684, 1.585, 12.961], [4.455, 5.193, 5.878], [5.246, 6.572, 5.516], [1.819, 4.564, 6.243], [6.58, 0.793, 14.031], [4.248, 5.209, 7.536], [5.043, 2.098, 11.579], [0.019, 3.432, 10.304], [8.727, 4.306, 14.335], [0.092, 4.91, 10.971], [0.328, 7.123, 8.839], [5.467, 0.21, 15.081], [8.594, 10.246, 12.251], [2.45, 5.283, 11.569], [0.644, 3.569, 8.747], [4.739, 2.2, 7.592], [10.146, 8.079, 6.464], [4.772, 8.794, 6.853], [8.162, 7.322, 11.677], [6.522, 4.073, 7.927], [7.016, 1.912, 6.315], [3.622, 9.763, 9.032], [6.17, 6.789, 7.974], [6.264, 2.567, 10.641], [5.922, 2.996, 6.836], [5.887, 7.631, 6.601], [7.678, 1.951, 10.185], [8.675, 8.676, 6.948], [5.286, 9.702, 20.936], [8.685, 10.321, 6.997], [0.744, 2.312, 11.252], [0.257, 4.085, 6.14], [2.465, 3.141, 6.764], [8.326, 6.647, 13.177], [2.119, 8.528, 7.282], [7.323, 1.287, 8.763], [10.026, 3.853, 7.593], [3.101, 0.407, 6.696], [5.366, 3.873, 5.576], [5.895, 5.833, 11.501], [0.922, 7.451, 7.345], [7.625, 5.246, 13.667], [6.912, 4.783, 12.265], [9.201, 5.213, 7.993], [3.584, 4.71, 12.552], [5.452, 5.325, 10.036], [3.167, 1.871, 7.444], [7.318, 8.254, 6.111], [10.186, 2.736, 23.046], [8.832, 9.74, 24.506], [3.581, 6.235, 24.516], [8.831, 6.235, 24.508], [10.199, 6.234, 23.039], [7.53, 4.483, 24.145], [10.199, 9.737, 23.037], [2.602, 5.951, 20.353], [5.4, 7.931, 18.93], [0.422, 1.594, 18.836], [2.284, 7.985, 24.146], [7.536, 7.986, 24.137], [2.902, 8.054, 19.115], [8.773, 1.0, 22.556], [6.382, 2.738, 24.574], [9.17, 2.805, 19.244], [6.689, 7.897, 20.465], [3.523, 4.478, 22.565], [1.623, 8.763, 16.741], [2.277, 0.988, 24.153], [2.358, 9.716, 20.814], [10.456, 2.75, 20.96], [9.568, 2.755, 17.03], [5.256, 6.228, 20.872], [1.095, 2.703, 17.259], [1.129, 2.736, 24.575], [6.052, 4.483, 22.761], [3.977, 9.713, 19.362], [4.026, 2.628, 19.272], [4.947, 6.236, 23.043], [0.803, 4.483, 22.763], [6.391, 6.241, 24.566], [1.3, 8.891, 14.094], [10.615, 6.053, 20.94], [3.536, 7.988, 22.562], [6.051, 0.99, 22.761], [4.935, 2.737, 23.052], [8.068, 4.572, 18.944], [1.418, 1.042, 20.546], [8.164, 7.877, 18.887], [6.392, 9.734, 24.567], [4.361, 9.997, 17.294], [6.062, 7.987, 22.749], [10.279, 10.212, 20.83], [7.53, 0.988, 24.145], [7.72, 2.838, 20.754], [4.946, 9.737, 23.045], [4.075, 6.374, 19.029], [3.573, 2.739, 24.534], [1.673, 7.8, 20.697], [8.774, 4.477, 22.557], [6.636, 4.552, 20.443], [1.14, 6.239, 24.57], [2.914, 0.931, 19.066], [3.58, 9.739, 24.517], [7.783, 6.232, 20.724], [0.803, 0.99, 22.762], [3.522, 0.999, 22.567], [9.407, 6.179, 19.251], [0.645, 5.671, 13.444], [2.278, 4.483, 24.152], [8.823, 2.738, 24.525], [2.576, 2.74, 20.801], [0.814, 7.986, 22.753], [5.454, 1.006, 19.083], [8.786, 7.988, 22.552], [6.819, 1.036, 20.604], [1.373, 4.324, 20.472], [8.141, 1.085, 19.043], [1.139, 9.733, 24.569], [6.34, 5.306, 14.788], [10.542, 8.057, 19.611], [1.17, 4.413, 16.061], [1.545, 1.04, 16.158], [1.04, 7.559, 11.654], [5.26, 2.805, 20.902], [2.149, 9.094, 12.318], [5.444, 4.352, 16.279], [4.737, 2.336, 16.907], [2.011, 0.566, 12.982], [0.524, 2.567, 13.873], [7.599, 1.682, 14.876], [7.782, 9.66, 20.542], [10.597, 4.385, 18.943], [5.179, 4.531, 18.804], [9.299, 9.578, 19.233], [1.266, 4.164, 14.232], [3.112, 4.366, 14.049], [2.35, 9.95, 15.51], [10.472, 6.562, 17.462], [3.036, 6.16, 17.27], [8.507, 3.046, 15.604], [2.483, 3.63, 18.454], [5.794, 0.654, 16.935], [1.424, 6.541, 16.328]]}, "run_times": ["melt and quench of 2 cells with the learned potential PET-MAD, 64 runs (167 atoms): 2,304 to 5,700 s each on 4 vCPUs (AMD EPYC, Intel Xeon).", "r²SCAN relaxation, 128 runs (167 atoms): 124 to 1,288 s each on 16 vCPUs (AMD EPYC, Intel Xeon).", "HSE06 single point, 3 runs (167 atoms): 437 to 602 s each on 16 vCPUs (AMD EPYC)."]}